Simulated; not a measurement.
{"formula": "Sc6SbSe4", "space_group": "Cmcm", "property": "Bader charges", "method": {"name": "r²SCAN, with Bader's analysis of the density", "program": "our DFT code", "known_error": "In our tests on over 100 crystals, our DFT code's and VASP's mean charges of an element differed by 0.01 e in the median, and by about 0.3 e at most, in perchlorates, where our DFT code's match a calculation with all the electrons."}, "notes": ["Sites are numbered by element in the order of the structure's list, and are given only where an element's atoms differ by 0.05 e or more.", "A Bader charge is not an oxidation state: in a salt it's usually smaller, and in an alloy it also counts how the atoms share the space.", "Our own script averages the atoms' charges, and gives any maximum of the density on a bond between two like atoms of a non-metal or metalloid to those atoms.", "Electrons between the atoms, as in an electride, count as an atom's unless the density has a maximum there.", "The values leave out spin–orbit coupling."], "caution": "The crystal's structure or ground state is in some doubt; see the notes after the results.", "values": {"mean_charges_e": {"Sc": 1.42, "Sb": -2.22, "Se": -1.58}, "charges_of_unlike_sites_e": {"Sc1": 1.63, "Sc2": 1.35, "Sc3": 1.51, "Sc4": 1.26, "Se1": -1.64, "Se2": -1.51}, "mean_basin_volumes_Å3": {"Sc": 13.2, "Sb": 39.9, "Se": 29.1}}, "structure": {"cell": {"a": 3.858, "b": 12.604, "c": 19.372}, "sites": [["Sc", "4a", 0, 0, 0], ["Sc", "4c", 0, 0.1597, 0.25], ["Sc", "8f", 0, 0.2628, 0.6022], ["Sc", "8f", 0, 0.4531, 0.1648], ["Sb", "4c", 0, 0.8309, 0.25], ["Se", "8f", 0, 0.0893, 0.1237], ["Se", "8f", 0, 0.3581, 0.0387]], "relaxed_in": "r²SCAN", "starting_structure": "a calculated one from the Alexandria database"}, "ground_state": {"method": "r²SCAN", "program": "our DFT code", "energy_above_hull_meV_per_atom": 43, "magnetic_order": "ferromagnetic", "kind_of_order_is_decided_in_this_method": false}, "notes_on_the_results": {"notes": ["The remaining notes are on the crystal's structure and ground state.", "The magnetic order is undecided, since the lowest states are too close to rank with confidence. DFT often gives a metal weak moments that the real one lacks, so this one's may not be real."]}, "run_times": {"this_property": ["Our DFT code, r²SCAN single point with Bader charges (22 atoms, 216 k-points, spin-polarised): 1.7 min on 16 vCPUs (AMD EPYC)."]}}